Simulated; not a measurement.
{"formula": "CrAu14Ge", "space_group": "Amm2", "property": "Mössbauer parameters", "of": {"nucleus": "197Au"}, "method": {"name": "r²SCAN", "program": "dft", "known_error": "Those of linear gold(I) were 11 to 38% too small, and those of square-planar gold(III) up to 1.9 mm/s off, most of all where the measured one is near zero. These runs use the DFT code's usual PAW data, as the ground state did."}, "notes": ["The hyperfine field rests on the calculated magnetic order, leaves out its orbital and dipolar parts, which can be as large, and isn't given as a value. It has hardly been tested at this nucleus, and may be several times off.", "Spin–orbit coupling is left out, which can move the gradients at and beside Au. In our tests it moved some heavy elements' by next to nothing, and Bi's in Bi₂Se₃ by over half.", "The gradients are those of the magnetic state, whose order, uneven filling of the orbitals or slight distortion can give a site a gradient or an asymmetry that the structure's symmetry forbids.", "A range runs over a site's atoms, which the magnetic state makes differ.", "The remaining notes are on the crystal's structure and ground state.", "r²SCAN puts the magnetic metals Cr, Fe and Co too low in energy beside many of their compounds, so one that has been made can seem unstable, most of all where that element is among its competing phases.", "r²SCAN can give a metal moments that are too large, or that the real one lacks, and can choose the wrong order."], "caution": "Some of these results are doubtful; see the notes after them.", "structure": {"cell": {"a": 9.597, "b": 5.755, "c": 10.109}, "sites": [["Cr", "2a", 0, 0, 0], ["Au", "2b", 0.5, 0, 0.1589], ["Au", "2b", 0.5, 0, 0.6601], ["Au", "4c", 0.2465, 0, 0.8299], ["Au", "4c", 0.252, 0, 0.3272], ["Au", "4d", 0, 0.2481, 0.2521], ["Au", "4e", 0.5, 0.2495, 0.9106], ["Au", "8f", 0.2445, 0.2494, 0.077], ["Ge", "2a", 0, 0, 0.5032]], "relaxed_in": "r²SCAN", "starting_structure": "a calculated one from the Alexandria database"}, "values": {"sites": {"Au1": {"isomer_shift_mm_per_s": null, "quadrupole_splitting_mm_per_s": 0.28, "Vzz_1e21_V_per_m2": 2.61, "asymmetry": 0.28, "Vzz_axis": "along a", "contact_hyperfine_field_T": null}, "Au2": {"isomer_shift_mm_per_s": null, "quadrupole_splitting_mm_per_s": 0.5, "Vzz_1e21_V_per_m2": 4.71, "asymmetry": 0.19, "Vzz_axis": "along a", "contact_hyperfine_field_T": null}, "Au3": {"isomer_shift_mm_per_s": null, "quadrupole_splitting_mm_per_s": 0.35, "Vzz_1e21_V_per_m2": 3.23, "asymmetry": 0.34, "Vzz_axis": "along its bonds to Au and Cr", "contact_hyperfine_field_T": null}, "Au4": {"isomer_shift_mm_per_s": null, "quadrupole_splitting_mm_per_s": 0.67, "Vzz_1e21_V_per_m2": 6.24, "asymmetry": 0.21, "Vzz_axis": "along its bonds to Au and Ge", "contact_hyperfine_field_T": null}, "Au5": {"isomer_shift_mm_per_s": null, "quadrupole_splitting_mm_per_s": 1.12, "Vzz_1e21_V_per_m2": 10.5, "asymmetry": {"from": 0.05, "to": 0.08}, "contact_hyperfine_field_T": null}, "Au6": {"isomer_shift_mm_per_s": null, "quadrupole_splitting_mm_per_s": {"from": -0.26, "to": -0.23}, "contact_hyperfine_field_T": null}, "Au7": {"isomer_shift_mm_per_s": null, "quadrupole_splitting_mm_per_s": {"from": 0.56, "to": 0.59}, "Vzz_1e21_V_per_m2": {"from": 5.29, "to": 5.49}, "asymmetry": {"from": 0.16, "to": 0.35}, "Vzz_axis": "at 18° to its shortest bond (to Ge)", "contact_hyperfine_field_T": null}}}, "ground_state": {"method": "r²SCAN", "program": "dft", "energy_above_hull_meV_per_atom": 50, "magnetic_order": "antiferromagnetic"}, "notes_on_the_results": {"notes": ["The parameters are for atoms at rest. Velocities are for the γ ray of 77.3 keV. The splitting has the sign of eQVzz, for the ground level's tabulated quadrupole moment Q of +547 mb (Stone, IAEA, INDC(NDS)-0833, 2021). A site's number counts its element's sites in the structure's order.", "At Au1 the isomer shift comes out as −0.66 mm/s.", "At Au1, a coarser mesh of k-points changes the quadrupole splitting by 0.04 mm/s.", "At Au1 the calculation gives a contact hyperfine field of zero.", "At Au2 the isomer shift comes out as −0.63 mm/s.", "At Au2, a coarser mesh of k-points changes the quadrupole splitting by 0.06 mm/s.", "At Au2 the calculation gives a contact hyperfine field of zero.", "At Au3 the isomer shift comes out as −0.54 mm/s.", "At Au3, a coarser mesh of k-points changes the quadrupole splitting by 0.05 mm/s.", "At Au3 the calculation gives a contact hyperfine field of size 26.1 T.", "At Au4 the isomer shift comes out as −0.99 mm/s.", "At Au4, a coarser mesh of k-points changes the quadrupole splitting by 0.05 mm/s.", "At Au4 the calculation gives a contact hyperfine field of size 5.5 T.", "At Au5 the isomer shift comes out as +0.47 to +0.49 mm/s.", "At Au5 the calculation gives a contact hyperfine field of size 10.8 to 54.4 T.", "At Au6 the isomer shift comes out as −0.88 mm/s.", "At Au6, a coarser mesh of k-points changes the quadrupole splitting by 0.09 mm/s.", "So its gradient, in 10²¹ V/m², isn't given as a value: Vzz = −2.16 to −1.93 and η = 0.83 to 0.85.", "At Au6 the calculation gives a contact hyperfine field of zero.", "At Au7 the isomer shift comes out as −0.13 to −0.06 mm/s.", "At Au7, a coarser mesh of k-points changes the quadrupole splitting by 0.05 mm/s.", "At Au7 the calculation gives a contact hyperfine field of size 35.6 T.", "By Löwdin's projections in the DFT code, Au4's d orbitals hold 9.77 electrons, and dxy + dx²−y² − (dxz + dyz)/2 − dz² is +0.01, with z along the axis of Vzz; Au5's d orbitals hold 9.72 electrons, and dxy + dx²−y² − (dxz + dyz)/2 − dz² is +0.04, with z along the axis of Vzz; Au7's d orbitals hold 9.75 electrons, and dxy + dx²−y² − (dxz + dyz)/2 − dz² is +0.02, with z along the axis of Vzz. These counts move charge from anions to cations, so they compare only between sites with like neighbours, and to about 0.03 electron. A positive imbalance makes Vzz more positive, but uneven p orbitals, which aren't counted, often outweigh it.", "The isomer shift is against a source in Pt, from the density at the nucleus by a straight line that is fitted to the measured shifts of 12 sites. It misses those by nearly a fifth of their range, so the shift isn't given as a value.", "The remaining notes are on the crystal's structure and ground state.", "In its magnetic order, a distortion strains the crystal by up to 0.3% and shifts atoms by up to 0.06 Å, which is averaged out in the structure that is given."]}, "run_times": {"this_property": ["r²SCAN single point with electric field gradients (32 atoms, 192 k-points, spin-polarised): 6.5 min on 16 vCPUs (Intel Xeon).", "r²SCAN single point with electric field gradients on a coarser k-mesh as a check, 3 runs (32 atoms, 105 k-points, spin-polarised): 3.1 to 5.9 min each on 16 vCPUs (Intel Xeon), summing to 13 min.", "r²SCAN search for the lowest filling of the orbitals with electric field gradients on a coarser k-mesh as a check (32 atoms, 105 k-points, spin-polarised): 3.5 min on 16 vCPUs (Intel Xeon).", "r²SCAN single point (32 atoms, 270 k-points, spin-polarised): 22 min on 16 vCPUs (Intel Xeon).", "Together these used 12 vCPU-hours."]}}